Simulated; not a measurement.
{"formula": "SrNiPuO6", "space_group": "C2/c", "property": "electric field gradients and quadrupole couplings", "method": {"name": "r²SCAN+U (U = 2.4 eV on Ni and 1 eV on Pu)", "program": "our DFT code", "known_error": "In our tests on 74 crystals, none a known magnet or with a U, 83 quadrupole couplings lay typically 10% from the measured ones, but small ones can be far off, and in four salts with nearly degenerate d orbitals Fe's Mössbauer splittings were mostly 1.6 to 3 times too large."}, "notes": ["The gradients are for atoms at rest. Vzz is the tensor's principal value of largest size. A coupling is the size of eQVzz/h, for the isotope's tabulated quadrupole moment Q (Stone, IAEA, INDC(NDS)-0833, 2021). A site's number counts its element's sites in the structure's order.", "Spin–orbit coupling is left out, which can move the gradients at and beside Pu. In our tests it moved some heavy elements' by next to nothing, and Bi's in Bi₂Se₃ by over half.", "The gradient at Ni is less sure than the known error says. In our repeats of gradients over 0.3 × 10²¹ V/m² that passed our other checks, our DFT code's and VASP's sizes differed by over a quarter at 17 of 48 sites of Ni and 12 of 44 of Ir, against 4% of all others.", "The remaining notes are on the crystal's structure and ground state.", "In our tests on oxides, the gap in r²SCAN with a U missed measured ones by 0.5 eV on average, and was about as often too wide as too narrow.", "With spin–orbit coupling a gap in r²SCAN+U is usually too narrow, so it needn't be nearer the real one than the gap without.", "r²SCAN+U can choose the wrong magnetic order, or give one to a crystal that really has none.", "With a U, an order of the d orbitals can distort a crystal far more than it really does."], "caution": "Some of these results are doubtful; see the notes after them.", "values": {"sites": {"Sr": {"Vzz_1e21_V_per_m2": -6.46, "asymmetry": 0.47, "isotope": "87Sr", "quadrupole_coupling_size_MHz": 47.6, "highest_NQR_line_MHz": 7.8}, "Ni": {"Vzz_1e21_V_per_m2": -3.53, "asymmetry": 0.2, "isotope": "61Ni", "quadrupole_coupling_size_MHz": 13.8, "highest_NQR_line_MHz": 6.95}, "Pu": {"Vzz_1e21_V_per_m2": null}, "O1": {"Vzz_1e21_V_per_m2": 7.43, "asymmetry": 0.94, "Vzz_axis": "at 25° to its shortest bond (to Ni)", "isotope": "17O", "quadrupole_coupling_size_MHz": 4.6, "highest_NQR_line_MHz": 1.23}, "O2": {"Vzz_1e21_V_per_m2": 4.68, "asymmetry": 0.95, "isotope": "17O", "quadrupole_coupling_size_MHz": 2.9, "highest_NQR_line_MHz": 0.772}, "O3": {"Vzz_1e21_V_per_m2": -7.25, "asymmetry": 0.93, "Vzz_axis": "at 88° to its shortest bond (to Ni)", "isotope": "17O", "quadrupole_coupling_size_MHz": 4.49, "highest_NQR_line_MHz": 1.2}}}, "structure": {"cell": {"a": 5.316, "b": 8.787, "c": 10.967, "beta": 92.02}, "sites": [["Sr", "4a", 0, 0, 0], ["Ni", "4e", 0, 0.3232, 0.25], ["Pu", "4e", 0, 0.6591, 0.25], ["O", "8f", 0.128, 0.4839, 0.351], ["O", "8f", 0.1697, 0.1929, 0.855], ["O", "8f", 0.1726, 0.1762, 0.3455]], "relaxed_in": "r²SCAN+U (U = 2.4 eV on Ni and 1 eV on Pu)", "starting_structure": "a calculated one from the Alexandria database"}, "ground_state": {"method": "r²SCAN+U", "program": "our DFT code", "energy_above_hull_meV_per_atom": 124, "magnetic_order": "antiferromagnetic"}, "notes_on_the_results": {"notes": ["In 10²¹ V/m², Vzz comes out as −33.1 (asymmetry 0.61) at Pu. That isn't given as a value, since the f shell may be partly filled, and this calculation can't be relied on for which of its orbitals are filled.", "By Löwdin's projections, O1's p orbital along the axis of Vzz holds 1.47 electrons, and the two across it 1.62 each on average; O2's p orbital along the axis of Vzz holds 1.47 electrons, and the two across it 1.61 each on average; O3's p orbital along the axis of Vzz holds 1.70 electrons, and the two across it 1.54 each on average. These counts move charge from anions to cations, so they compare only between sites with like neighbours, and to about 0.03 electron. In our tests an imbalance of under 0.2 electron followed the gradient poorly.", "The gradients are those of the magnetic state, whose order, uneven filling of the orbitals or slight distortion can give a site a gradient or an asymmetry that the structure's symmetry forbids. Where it makes a site's atoms differ, the largest is given. Vzz runs from ±4.50 to 4.68 at O2. An NQR line leaves out the hyperfine field of that order, which would split it.", "Where the asymmetry is near 1, Vzz's sign and axis say little.", "The remaining notes are on the crystal's structure and ground state.", "The crystal's relaxation began in space group P-31c with 18 atoms in the primitive cell, and didn't keep that symmetry.", "The ground state's moments on plutonium are the spins alone, without the orbital moments that spin–orbit coupling brings. The real moments on plutonium, and their order, may be quite different, or they may vanish.", "Against the structure on which the magnetic orders were first compared, the lowest one's relaxation strains the crystal by up to 3.4% and shifts atoms by up to 0.14 Å.", "The electrons with a U may settle in several states, and this is the lowest that a search found in this cell.", "The ground state's band edges weren't searched for again with spin–orbit coupling, so its gap with that may be too wide."]}, "run_times": {"this_property": ["Our DFT code, r²SCAN+U single point with electric field gradients (72 atoms, 48 k-points, spin-polarised): 12 min on 16 vCPUs (Intel Xeon).", "Our DFT code, r²SCAN+U single point (72 atoms, 48 k-points, spin-polarised): 11 min on 16 vCPUs (Intel Xeon).", "Together these used 6.1 vCPU-hours."]}}